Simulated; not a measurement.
{"formula": "DyAgSi", "space_group": "P-62m", "property": "Bader charges", "method": {"name": "r²SCAN, with Bader's analysis of the density", "program": "our DFT code", "known_error": "In our tests on ten compounds of lanthanides with 4f in the core, our DFT code's charge on the lanthanide was 0.03 to 0.08 e higher than VASP's, and no other element's differed by more."}, "notes": ["Sites are numbered by element in the order of the structure's list, and are given only where an element's atoms differ by 0.05 e or more.", "A Bader charge is not an oxidation state: in a salt it's usually smaller, and in an alloy it also counts how the atoms share the space.", "Our own script averages the atoms' charges, and gives any maximum of the density on a bond between two like atoms of a non-metal or metalloid to those atoms.", "Electrons between the atoms, as in an electride, count as an atom's unless the density has a maximum there.", "The remaining notes are on the crystal's structure and ground state.", "Dy is calculated as trivalent, with its 4f electrons held in the core, so their moment and levels are left out. Its PAW file is pslibrary's, regenerated with an added f projector that was set by agreement with VASP."], "caution": "The crystal's structure or ground state is in some doubt; see the notes after the results.", "structure": {"cell": {"a": 7.018, "c": 4.181}, "sites": [["Dy", "3f", 0.4178, 0, 0], ["Ag", "3g", 0.7498, 0, 0.5], ["Si", "1a", 0, 0, 0], ["Si", "2d", "1/3", "2/3", 0.5]], "relaxed_in": "r²SCAN", "starting_structure": "a calculated one from the Materials Project"}, "values": {"mean_charges_e": {"Dy": 1.56, "Ag": -0.49, "Si": -1.07}, "charges_of_unlike_sites_e": {"Si1": -0.75, "Si2": -1.23}, "mean_basin_volumes_Å3": {"Dy": 16.8, "Ag": 20.4, "Si": 22.2}}, "ground_state": {"method": "r²SCAN", "program": "our DFT code", "energy_above_hull_meV_per_atom": 0, "magnetic_order_without_4f_moments": "none"}, "notes_on_the_results": {"notes": ["The remaining notes are on the crystal's structure and ground state.", "Learned potentials relaxed some other structures of this formula and put them higher, and DFT didn't calculate them, so one may still be lower."]}, "run_times": {"this_property": ["Our DFT code, r²SCAN single point with Bader charges (9 atoms, 588 k-points): 24 s on 4 vCPUs (AMD EPYC)."]}}